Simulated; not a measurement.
{"formula": "MnPdRhS4", "space_group": "Imma", "property": "plasma frequency and Fermi velocity", "method": {"name": "r²SCAN", "program": "The DFT code and BoltzTraP2 26.3.1", "known_error": "In our tests on 28 metals, its plasma frequencies missed the measured ones by 13% in the median and were mostly too high, most of all in the magnets Fe and FeSn, at 1.7 and 2.6 times the measured."}, "notes": ["BoltzTraP2 interpolated the bands from 171 irreducible k-points. The sums over the Fermi surface are at 300 K, without spin–orbit coupling. The plasma frequency is Drude's, unscreened. All electrons are taken to have one mean free path λ, which isn't calculated. Correlations that make electrons heavier are left out.", "These are the figures of the magnetic order that is given, and can change much with that order.", "The remaining notes are on the crystal's structure and ground state.", "Without a U, r²SCAN can turn an insulating sulfide or selenide with moments into a metal, as r²SCAN did GaV₄S₈ in our tests, though most such metals had no gap in HSE06 either.", "r²SCAN can give a metal moments that are too large, or that the real one lacks, and can choose the wrong order."], "structure": {"cell": {"a": 6.969, "b": 7.105, "c": 9.853}, "sites": [["Mn", "4c", 0.25, 0.25, 0.25], ["Pd", "4e", 0, 0.25, 0.6252], ["Rh", "4a", 0, 0, 0], ["S", "8h", 0, 0.0223, 0.2412], ["S", "8i", 0.2252, 0.25, 0.0101]], "relaxed_in": "r²SCAN", "starting_structure": "a calculated one from the Alexandria database"}, "values": {"plasma_frequency_eV": 2.54, "rms_fermi_velocity_1e5_m_per_s": 2.85, "resistivity_times_mean_free_path_1e-16_ohm_m2": 24.7, "lowest_plasma_frequency_eV": 2.28, "highest_plasma_frequency_eV": 2.9, "resistivity_times_mean_free_path_along_best_axis_1e-16_ohm_m2": 19.6, "resistivity_times_mean_free_path_along_worst_axis_1e-16_ohm_m2": 29.4, "spin_polarisation_of_current_percent": 39}, "ground_state": {"method": "r²SCAN", "program": "dft", "energy_above_hull_meV_per_atom": 57, "magnetic_order": "ferrimagnetic"}, "notes_on_the_results": {"notes": ["The plasma frequency is 2.90 eV along b, 2.39 along c and 2.28 along a, with a root mean square of 2.54.", "The resistivity times λ is 19.6 × 10⁻¹⁶ Ω m² along b, 27.4 along c and 29.4 along a, with a harmonic mean of 24.7.", "The mean plasma frequency is 2.12 eV for the majority spin and 1.40 eV for the minority spin, which add in squares. In these sums the two spins have 0.26 and 0.27 states per eV and atom, with root-mean-square velocities of 3.38 and 2.22 × 10⁵ m/s. With one relaxation time, the current's spin polarisation is 39%, in favour of the majority spin."]}, "run_times": {"this_property": ["r²SCAN single point with band energies, 3 runs (14 atoms, 384 k-points, spin-polarised): from 21 s (bands at 58 k-points) to 51 s (bands at 320 k-points) on 16 vCPUs (AMD EPYC), summing to 1.7 min.", "BoltzTraP2, band interpolation and Boltzmann transport, 2 runs (14 atoms): 3 s (9 bands, 58 irreducible k-points) and 4 s (10 bands, 171 irreducible k-points) on 4 vCPUs (AMD EPYC).", "Together these used 28 vCPU-minutes."]}}